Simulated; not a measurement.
{"formula": "RbOH", "space_group": "Cmc2_1", "property": "spontaneous polarisation and its reversal", "method": {"name": "r²SCAN, by the Berry phase along a path from a relaxed non-polar structure, at 0 K", "program": "The DFT code, with our own scripts for that structure, the path, the branch and the barrier", "known_error": "In our only test against measurement of a route that moves protons, the tilting of thiourea's molecules, the polarisation was 1.9 times the measured one, and in ice a route that passes them between molecules gave one opposite to the molecules' own dipoles."}, "notes": ["The polarisation is the change from the reference, a non-polar structure halfway to the reversed crystal, on the one branch that the Berry phase follows over 6 points of a path from there to the crystal, which are interpolated and not relaxed. It is the charge that this route carries, and one that moves other atoms, or turns whole molecules, can give another size or the opposite sign.", "Protons move on this route. One that turns whole molecules or groups right over isn't tried, and may be far easier, with a polarisation of another size or the opposite sign.", "The reference was relaxed with its symmetry held, and is given with its own axes, origin and order of sites.", "The shifts of the crystal's sites run from the reference to the crystal, and are measured from the mean of the O atoms.", "The reference is the top of the path. Another route could be easier.", "The ideal field comes from the path's steepest slope of the energy against the polarisation, with the whole crystal turning over at once. Real crystals switch at far lower fields, by moving the walls between domains, if they don't break down first.", "The remaining notes are on the crystal's structure and ground state.", "The gap in r²SCAN is typically 20 to 30% too narrow, by our tests."], "caution": "Some of these results are doubtful; see the notes after them.", "structure": {"cell": {"a": 4.121, "b": 10.845, "c": 4.217}, "sites": [["Rb", "4a", 0, 0.1381, 0], ["O", "4a", 0, 0.3995, 0.0232], ["H", "4a", 0, 0.4656, 0.8678]], "relaxed_in": "r²SCAN", "starting_structure": "a calculated one from the Materials Project"}, "values": {"spontaneous_polarisation_μC_per_cm2": 13.7, "switching_barrier_upper_bound_meV_per_atom": 18.0, "polar_well_depth_upper_bound_meV_per_atom": 18.0, "ideal_switching_field_upper_bound_MV_per_cm": 23.4, "its_components_along_the_axes_μC_per_cm2": {"c": -13.7}, "quanta_between_branches_μC_per_cm2": {"c": 71.7}, "shifts_along_the_polarisation_Å": {"Rb": 0.1, "O": 0.0, "H": 0.66}, "reference_band_gap_eV": 3.81, "reference_energy_above_the_crystal_meV_per_atom": 18.0, "reference_structure": {"space_group": "Cmcm", "cell": {"a": 4.16, "b": 11.709, "c": 4.154}, "sites": [["Rb", "4c", 0, 0.1461, 0.25], ["O", "4c", 0, 0.3798, 0.25], ["H", "4c", 0, 0.462, 0.25]]}}, "ground_state": {"method": "r²SCAN", "program": "dft", "energy_above_hull_meV_per_atom": 0, "magnetic_order": "none"}, "notes_on_the_results": {"notes": ["The path has a gap at every point that was calculated.", "Another reference, in space group Cmcm, lies 131 meV per atom above the crystal. Its unrelaxed path's barrier is 131 meV per atom. By that route the polarisation would be 22.1 μC/cm² along +c, since other atoms end in other places, and so more or less charge is carried across the crystal.", "The search went on to far references, which take a large shear, or a shift of over 1.2 Å for some atom or 0.56 Å as a root mean square, but any that DFT was given couldn't be relaxed, or changed too far as it relaxed."]}, "run_times": {"this_property": ["r²SCAN relaxation, 5 runs (6 atoms): from 5 s (120 k-points, 2 steps) to 13 s (120 k-points, 12 steps) on 4 vCPUs (AMD EPYC), summing to 41 s.", "r²SCAN relaxation (6 atoms, 490 k-points, 6 steps): 18 s on 16 vCPUs (AMD EPYC).", "r²SCAN single point, 2 runs (6 atoms): 7 s (480 k-points) and 8 s (400 k-points) on 4 vCPUs (AMD EPYC).", "r²SCAN single point with band energies, 5 runs (6 atoms, 120 k-points): from 5 s (bands at 15 k-points) to 8 s (bands at 115 k-points) on 4 vCPUs (AMD EPYC), summing to 32 s.", "r²SCAN single point with Berry-phase polarisation, 12 runs (6 atoms): from 5 s (252 k-points) to 11 s (6×6×6 k-mesh) on 4 vCPUs (AMD EPYC), summing to 1.8 min.", "Together these used 18 vCPU-minutes."]}}